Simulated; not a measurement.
{"formula": "HfSnBi", "space_group": "P4/nmm", "property": "optical response and colour of a metal", "method": {"name": "r²SCAN+rVV10", "program": "dft", "known_error": "In our tests on 21 metals, its reflectance near 633 nm missed the measured one by 4 percentage points in the median, but by 19 to 28 in copper, TiN and AuAl₂, and in an earlier test by 38 in VN."}, "notes": ["The spectrum is that of independent particles, without local fields or spin–orbit coupling. The free electrons' damping isn't calculated, but taken as 0.1 eV. The transitions between bands are smeared by 0.1 eV, and their lifetimes, which would smooth peaks and dips, are left out.", "A reflectance is a flat surface's at normal incidence, and the colour is that of its mirror reflection in daylight. They and ε are means over polarisations. The film is free-standing and has that mean ε, and the sunlight is AM1.5G. The sphere is far smaller than the wavelength, and a value for a range is a mean over photon energy. The dip is the lowest clear local minimum from 390 to 750 nm, and its place is only rough.", "The lowest plasmon is taken as the first energy at which ε₁ rises through zero with an ε₂ under 2, or under 5 if that zero is sharp. The strongest peak of energy loss can lie far higher. Over 8 eV ε₁ often grazes zero, so the plasmon can be many eV wide, and another zero could have counted. Its energy hasn't been tested against measurement."], "structure": {"origin_choice": 2, "cell": {"a": 4.069, "c": 8.824}, "sites": [["Hf", "2c", 0.25, 0.25, 0.2596], ["Sn", "2a", 0.75, 0.25, 0], ["Bi", "2c", 0.25, 0.25, 0.6188]], "relaxed_in": "r²SCAN+rVV10", "starting_structure": "a calculated one from the Alexandria database"}, "values": {"unscreened_plasma_energy_of_free_electrons_eV": 4.49, "least_unscreened_plasma_energy_over_polarisations_eV": 2.87, "polarisation_of_plasmon_and_onset": "across c", "lowest_plasmon_eV": 14.59, "interband_onset_eV": null, "reflectance_percent": {"450 nm": 51, "550 nm": 49, "633 nm": 49, "650 nm": 49}, "permittivity_at_633_nm": {"ε1": 10, "ε2": 20}, "dip_in_reflectance": {"wavelength_nm": 740, "reflectance_percent": 45}, "interband_ε2": {"0.5 eV": 27, "0.75 eV": 25, "1 eV": 21, "1.25 eV": 15, "1.5 eV": 16, "2 eV": 19, "3 eV": 21, "5 eV": 11}, "colour_CIELAB": {"L*": 76, "a*": -1, "b*": -1, "C*": 2}, "sunlight_absorbed_by_an_opaque_piece_percent": 48, "daylight_through_a_10_nm_film_percent": 22, "width_of_hyperbolic_range_eV": 0.0, "absorption_of_a_small_sphere_in_water_um2_per_um3": {"400 to 700 nm": 9.5, "700 to 1350 nm": 5.8}, "mean_interband_ε2_from_800_to_2500_nm": 20}, "ground_state": {"method": "r²SCAN+rVV10", "program": "dft", "energy_above_hull_meV_per_atom": 24, "magnetic_order": "none"}, "notes_on_the_results": {"notes": ["The free electrons' plasma energy is 4.49 eV (5.1 across c and 2.9 along c). The plasmon is given for light polarised across c, where the crystal conducts best. That polarisation's ε₁ first rises through zero at 1.27 eV, but with an ε₂ of 16 that is too damped to count as a plasmon. The lowest zero that is sharp, or has little loss, is the plasmon at 14.59 eV.", "Up to 8 eV, the mean ε₂ of the transitions between bands has a local peak of 23 at 3.4 eV. For light polarised across c, the ε₂ of the transitions between bands is already over 1 at 0.3 eV, the lowest energy that is looked at, so no onset is given. A clear window, in which it stays under 1 just above the plasmon, is looked for only where the plasmon lies under 5 eV.", "At 633 nm, depending on the polarisation, it reflects 52% across c and 44% along c, a contrast of 8 points.", "The absorption of a small sphere of it in water has no strong, clear peak between 0.5 and 5 eV, but rises to 39 μm² per μm³ by 5 eV. The sphere's plasmon needs ε₁ near −3.5 and a small ε₂.", "From 0.56 eV to 1.26 eV, ε₁ is negative for one polarisation and positive for another, and that is the widest of several such stretches. But to count as hyperbolic it has to be larger in size than ε₂ in both, and no such range is 0.05 eV wide. Within that stretch it comes nearest at 0.95 eV, where ε is −11 + 27i across c and 8.5 + 20i along c.", "The remaining notes are on the crystal's structure and ground state.", "Spin–orbit coupling takes the ground state's density of states at the Fermi level from 0.42 to 0.30 per eV per atom."]}, "run_times": {"this_property": ["r²SCAN+rVV10 single point with independent-particle optics (6 atoms, 432 k-points, 108 bands, k·p interpolation between the k-points): 69 s on 4 vCPUs (AMD EPYC)."]}}